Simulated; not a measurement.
{"formula": "La2CoGa", "space_group": "Cmcm", "property": "plasma frequency and Fermi velocity", "method": {"name": "r²SCAN", "program": "The DFT code and BoltzTraP2 26.3.1", "known_error": "In our tests on 28 metals, its plasma frequencies missed the measured ones by 13% in the median and were mostly too high, most of all in the magnets Fe and FeSn, at 1.7 and 2.6 times the measured."}, "notes": ["BoltzTraP2 interpolated the bands from 1248 irreducible k-points. The sums over the Fermi surface are at 300 K, without spin–orbit coupling. The plasma frequency is Drude's, unscreened. All electrons are taken to have one mean free path λ, which isn't calculated. Correlations that make electrons heavier are left out.", "The remaining notes are on the crystal's structure and ground state.", "r²SCAN puts the magnetic metals Cr, Fe and Co too low in energy beside many of their compounds, so one that has been made can seem unstable, most of all where that element is among its competing phases."], "structure": {"cell": {"a": 5.298, "b": 11.02, "c": 6.816}, "sites": [["La", "4a", 0, 0, 0], ["La", "4c", 0, 0.3149, 0.25], ["Co", "4c", 0, 0.8304, 0.25], ["Ga", "4c", 0, 0.6153, 0.25]], "relaxed_in": "r²SCAN", "starting_structure": "a calculated one from the Alexandria database"}, "values": {"plasma_frequency_eV": 2.76, "rms_fermi_velocity_1e5_m_per_s": 3.37, "resistivity_times_mean_free_path_1e-16_ohm_m2": 23.4, "lowest_plasma_frequency_eV": 2.63, "highest_plasma_frequency_eV": 2.86, "resistivity_times_mean_free_path_along_best_axis_1e-16_ohm_m2": 22.6, "resistivity_times_mean_free_path_along_worst_axis_1e-16_ohm_m2": 24.9}, "ground_state": {"method": "r²SCAN", "program": "dft", "energy_above_hull_meV_per_atom": 139, "magnetic_order": "none"}, "notes_on_the_results": {"notes": ["The plasma frequency is 2.86 eV along a, 2.80 along b and 2.63 along c, with a root mean square of 2.76. On their own k-mesh, these sums have 0.64 states per eV and atom at the Fermi level.", "The resistivity times λ is 22.6 × 10⁻¹⁶ Ω m² along b, 22.9 along a and 24.9 along c, with a harmonic mean of 23.4."]}, "run_times": {"this_property": ["r²SCAN single point with band energies (8 atoms, 240 k-points, bands at 90 k-points): 49 s on 4 vCPUs (Intel Xeon).", "r²SCAN single point with band energies, 6 runs (8 atoms, 240 k-points): from 16 s (bands at 192 k-points) to 32 s (bands at 1,248 k-points) on 16 vCPUs (Intel Xeon), summing to 2.2 min.", "BoltzTraP2, band interpolation and Boltzmann transport, 4 runs (8 atoms, 7 bands): from 3 s (90 irreducible k-points) to 8 s (1,248 irreducible k-points) on 4 vCPUs (Intel Xeon), summing to 18 s.", "Together these used 40 vCPU-minutes."]}}